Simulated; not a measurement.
{"formula": "FeSiO3", "space_group": "C2/c", "property": "altermagnetism and spin splitting", "method": {"name": "r²SCAN+U (U = 2.5 eV on Fe)", "program": "dft", "known_error": "Its classing of a given order agreed with a second analysis for all 137 antiferromagnets in our tests, so it is as sure as the calculated order and structure."}, "notes": ["The remaining notes are on the crystal's structure and ground state.", "The measured crystal that matches it was made under high pressure, and may be only metastable at normal pressure.", "In our tests on oxides, the gap in r²SCAN with a U missed measured ones by 0.5 eV on average, and was about as often too wide as too narrow.", "r²SCAN+U can choose the wrong magnetic order, or give one to a crystal that really has none."], "caution": "The crystal's structure or ground state is in some doubt; see the notes after the results.", "values": {"is_altermagnet": false, "largest_spin_moment_within_a_sphere_μB": 3.51}, "structure": {"cell": {"a": 9.73, "b": 9.161, "c": 5.284, "beta": 108.61}, "sites": [["Fe", "4e", 0, 0.0966, 0.25], ["Fe", "4e", 0, 0.7451, 0.25], ["Si", "8f", 0.1994, 0.4145, 0.2381], ["O", "8f", 0.1206, 0.2615, 0.1305], ["O", "8f", 0.1246, 0.0865, 0.6598], ["O", "8f", 0.145, 0.4715, 0.4844]], "relaxed_in": "r²SCAN+U (U = 2.5 eV on Fe)", "starting_structure": "a calculated one from the Materials Project"}, "ground_state": {"method": "r²SCAN+U", "program": "dft", "energy_above_hull_meV_per_atom": 3, "magnetic_order": "antiferromagnetic"}, "notes_on_the_results": {"notes": ["In the calculated order, spins are parallel out to 3.22 Å, and opposed in all of the Fe2–Fe2 pairs at 4.74 Å and in all of the Fe1–Fe2 pairs at 5.05 Å. An element's sites are numbered as they come in the structure. The real crystal's pattern can be another.", "It isn't an altermagnet, since a translation takes one spin's atoms to the other's, which makes the two spins' bands the same at every k-point. None of the orders that were searched is one.", "The remaining notes are on the crystal's structure and ground state.", "The crystal's relaxation moved far from the starting structure."]}}